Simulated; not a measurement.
{"formula": "K5NaP2", "space_group": "P6_3/mmc", "property": "effective masses", "method": {"name": "r²SCAN+rVV10 without spin–orbit coupling or phonons, as the bare bands' conductivity masses, averaged over each edge's carriers at 300 K", "program": "The DFT code and BoltzTraP2 26.3.1", "known_error": "We have no test on bands as narrow as its holes', whose masses depend strongly on the functional, and whose real carriers often hop as small polarons, while in our tests the electrons' masses of 12 semiconductors were 8% off HSE06's."}, "notes": ["A carrier's mass is the harmonic mean over directions.", "The distance to the next band is the least at one k-point, among the states within 0.1 eV of the edge."], "caution": "The crystal's structure or ground state is in some doubt; see the notes after the results.", "values": {"electron_mass_mₑ": 0.19, "electron_masses_by_direction_mₑ": {"in the ab plane": 0.21, "along c": 0.17}, "electron_density_of_states_mass_mₑ": 0.18, "effective_density_of_conduction_states_at_300_K_per_cm3": 2e+18, "conduction_bottom_at": "Γ", "distance_to_the_next_conduction_band_eV": 0.73, "hole_mass_mₑ": 5.3, "hole_masses_by_direction_mₑ": {"in the ab plane": 5.9, "along c": 4.5}, "hole_density_of_states_mass_mₑ": 15, "effective_density_of_valence_states_at_300_K_per_cm3": 1.5e+21, "valence_top_at": "M", "distance_to_the_next_valence_band_eV": 0.0}, "structure": {"cell": {"a": 5.702, "c": 19.714}, "sites": [["K", "2c", "1/3", "2/3", 0.25], ["K", "4e", 0, 0, 0.1209], ["K", "4f", "1/3", "2/3", 0.0514], ["Na", "2d", "1/3", "2/3", 0.75], ["P", "4f", "1/3", "2/3", 0.6154]], "relaxed_in": "r²SCAN+rVV10", "starting_structure": "a calculated one from the Alexandria database"}, "ground_state": {"method": "r²SCAN+rVV10", "program": "dft", "energy_above_hull_meV_per_atom": 57, "magnetic_order": "none"}, "notes_on_the_results": {"notes": ["Two bands meet at the valence top, to within 5 meV.", "The remaining notes are on the crystal's structure and ground state.", "In r²SCAN+rVV10, a gap as narrow as this crystal's is often half the real one, or less."]}, "run_times": {"this_property": ["r²SCAN+rVV10 single point with band energies, 5 runs (16 atoms, 72 k-points): from 10 s (bands at 20 k-points) to 50 s (bands at 320 k-points) on 16 vCPUs (Intel Xeon), summing to 2.0 min.", "r²SCAN+rVV10 single point with band energies, 2 runs (16 atoms, 72 k-points): 14 s (bands at 1 k-point) and 17 s (bands at 3 k-points) on 4 vCPUs (Intel Xeon).", "BoltzTraP2, band interpolation and Boltzmann transport (16 atoms, 12 bands, 211 irreducible k-points): 17 s on 4 vCPUs (AMD EPYC).", "Together these used 36 vCPU-minutes."]}}